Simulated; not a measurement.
{"material": "amorphous SiO₂/largely crystalline HfO₂ with an oxide layer of 75% Sn and 25% Ce", "family": "dipole layers between amorphous silica and largely crystalline hafnia", "design": {"dopant": "Sn", "codopant": "Ce", "share": 25}, "added_cations_1e14_per_cm2": {"Ce": 1.81, "Sn": 5.44}, "method": "Learned potentials made this structure. NEP89 quenched the two films, and PET-MAD relaxed them, and then, with every mass set to 25 u, melted the middle of the stack at 5000 K, held it at 3200 K for 4.5 ps, cooled it to 1400 K in 9 ps and then to 100 K, and relaxed it. r²SCAN at 500 eV (PAW, Γ point, dipole correction) then relaxed it for up to 12 steps, towards 0.12 eV/Å. Atoms tagged 0 stayed where the potentials put them, and those tagged 2 moved as one body. The undoped stacks' and crystalline oxides' values were calculated beforehand in the DFT code, with the same PAW files. A threshold shift is the vacuum step of a blank, which is the same stack with a layer of HfO₂, less this stack's.", "check_against_measurements": "This method missed its check: for six elements, differences between mean shifts were 0.32 V off, where 0.25 was allowed and predicting no change gives 0.44. That supports a large change's direction, and not its size. The other quantities are unchecked. No measured shift was compared for Ce. No measured shift was compared for Sn.", "limits": "There is no silicon channel, gate metal or fixed charge, and the layer was put at the interface by hand. The potentials have no explicit long-range electrostatics. PET-MAD's energies favour large dipoles more than r²SCAN's do, so it probably exaggerates differences between layers. The slab's free faces can set its gap. The melt's height is fixed by an assumed volume for each oxide, which the added thickness mostly repeats.", "note": "This is one small glass. Its step scatters from glass to glass by 0.6 to 1.2 V, depending on the layer, so only the mean of many is a prediction. A state's shares are as the DFT code divides it among the atoms, and another division would give other shares.", "zero_of_the_shifts": "The blank only adds HfO₂ to HfO₂, which should shift nothing, yet its vacuum step lies 0.26 ± 0.05 V from that of the stack with no layer, for an unknown cause. So the zero of these shifts is unsure by about that much, and those from the blank were mostly more negative than the measured ones. This layer's mean shift is negative from the blank and positive from the stack with no layer, so the calculation doesn't show which way it moves a threshold.", "threshold_shift_of_all_cells_V": {"mean": -0.17, "standard_error": 0.061, "cells": 120, "mean_from_the_stack_with_no_layer": 0.108}, "r2SCAN": {"vacuum_step_hafnia_less_silica_eV": -1.829, "slab_gap_eV": 1.797, "highest_filled_state_shares": {"O": 0.95, "Si": 0.01, "Hf": 0.0, "Sn": 0.01, "Ce": 0.01}, "lowest_empty_state_shares": {"O": 0.03, "Si": 0.0, "Hf": 0.0, "Sn": 0.0, "Ce": 0.97}, "threshold_shift_V": 0.945, "largest_force_left_eV_per_angstrom": 0.079, "dopants": {"Ce": {"effective_coordination_number": 4.38, "oxygen_bond_angstrom": 2.16, "share_of_its_oxygens_on_Si": 0.3, "share_of_its_oxygens_on_Hf": 0.6}, "Sn": {"effective_coordination_number": 5.1, "oxygen_bond_angstrom": 2.03, "share_of_its_oxygens_on_Si": 0.17, "share_of_its_oxygens_on_Hf": 0.76}}, "Si_O_Si_bridges": 45, "oxygens_on_one_Si": 6, "O_O_bonds": 0}, "structure_from_the_learned_potentials": {"cell_angstrom": [10.5, 10.5, 29.0], "elements": "O Si O O O O Si O O O Si O O Si O O Si Si Si O O Si O O O Si Si O Si O O O Si O O Si Si O O Si O Si O Si O O O O Si Si O O Si O O Si O O Si O O O O O O O Si O O O Si O O O Hf O O O O O Hf O O Hf O O Hf O O O Hf O O O Hf O O O Hf O Hf O O O O O O O O O O O Hf O O Hf Hf Hf O O Hf O O Hf Hf Hf Hf Hf Hf Hf O O O Hf Hf Hf O O O O O O Hf O O O O Sn O O O O O Sn Sn Sn O O Sn Ce O O O O Sn O Ce O", "tags": "010010001011001101110100101100110100100110001000000100100001011101101111112212221112112212212112212111222112122222112122222121222111111121111212111111111111111111111111", "positions_angstrom": [[7.891, 5.193, 6.208], [9.337, 1.841, 10.252], [6.822, 0.282, 7.937], [1.609, 0.13, 7.888], [1.762, 2.065, 10.127], [0.536, 1.276, 5.766], [8.693, 3.921, 6.872], [8.406, 7.182, 7.909], [3.62, 8.686, 11.706], [0.491, 7.145, 7.801], [8.777, 4.686, 9.985], [7.813, 1.751, 9.745], [2.058, 3.404, 5.258], [9.74, 7.282, 8.848], [9.611, 6.113, 10.004], [7.108, 8.892, 9.738], [4.563, 2.6, 8.146], [2.18, 8.024, 11.332], [1.212, 6.54, 13.988], [7.244, 4.857, 10.483], [5.439, 8.671, 7.641], [9.942, 9.467, 10.995], [3.94, 5.146, 5.119], [1.858, 6.798, 5.528], [2.898, 3.522, 11.978], [4.308, 0.776, 5.818], [5.939, 5.711, 11.016], [6.37, 3.274, 19.685], [6.03, 9.64, 8.791], [7.02, 7.79, 5.735], [6.108, 9.55, 12.085], [4.057, 0.81, 11.946], [7.302, 1.797, 8.204], [9.788, 8.753, 9.535], [4.41, 7.724, 5.373], [0.564, 7.515, 6.205], [7.176, 8.545, 11.306], [9.622, 7.086, 5.577], [4.414, 2.258, 5.069], [2.823, 3.348, 10.377], [9.701, 0.586, 11.233], [1.221, 1.483, 8.69], [6.127, 2.892, 8.244], [3.434, 6.524, 5.855], [5.179, 5.027, 12.245], [3.928, 3.719, 7.192], [5.436, 10.142, 5.46], [4.317, 1.161, 7.409], [8.194, 6.815, 6.329], [3.628, 3.622, 5.603], [8.135, 2.38, 6.92], [2.6, 4.759, 9.564], [0.884, 2.815, 6.187], [3.536, 6.479, 7.465], [10.127, 1.434, 8.896], [1.424, 10.497, 6.266], [8.848, 4.271, 8.432], [2.868, 0.084, 5.53], [5.616, 8.594, 6.024], [9.507, 3.401, 10.756], [0.703, 9.109, 5.947], [6.656, 7.068, 11.581], [10.212, 3.412, 19.903], [4.861, 10.097, 9.798], [10.112, 3.799, 6.098], [4.119, 2.685, 9.673], [3.383, 6.148, 9.116], [1.507, 2.741, 7.703], [4.897, 6.06, 9.78], [8.681, 8.841, 11.886], [4.608, 9.938, 11.402], [2.494, 7.308, 9.883], [6.508, 2.873, 16.387], [7.064, 5.634, 16.48], [10.164, 0.554, 22.402], [8.416, 9.937, 22.115], [0.907, 8.973, 19.073], [6.664, 9.615, 23.926], [8.415, 7.214, 21.922], [8.412, 1.964, 21.915], [1.214, 1.856, 16.377], [3.285, 5.994, 20.237], [1.905, 5.074, 14.094], [4.913, 8.468, 23.504], [10.17, 6.318, 20.235], [3.003, 8.755, 17.19], [1.413, 8.47, 23.507], [1.412, 4.691, 22.117], [3.086, 3.323, 20.046], [4.913, 9.938, 22.112], [8.413, 3.215, 23.501], [6.762, 6.042, 20.119], [8.414, 4.689, 22.115], [4.907, 8.653, 15.049], [8.314, 7.313, 19.756], [3.164, 1.922, 23.871], [3.168, 7.174, 23.88], [1.005, 9.18, 11.303], [6.663, 5.803, 22.406], [6.538, 0.817, 20.262], [8.298, 2.428, 19.811], [5.46, 0.806, 14.376], [4.911, 4.69, 22.116], [6.66, 7.175, 23.874], [6.662, 1.923, 23.869], [9.963, 4.717, 16.346], [1.572, 5.94, 18.312], [4.91, 7.215, 21.92], [1.427, 3.4, 17.874], [4.911, 1.964, 21.915], [10.16, 1.921, 23.874], [1.413, 9.939, 22.114], [3.163, 0.554, 22.4], [1.41, 7.217, 21.925], [5.702, 8.229, 17.934], [5.588, 7.039, 16.206], [8.415, 8.467, 23.506], [6.421, 4.207, 17.765], [3.162, 9.616, 23.927], [1.41, 1.966, 21.917], [4.912, 3.215, 23.501], [10.165, 9.614, 23.93], [10.161, 7.172, 23.883], [1.59, 7.275, 19.832], [10.163, 5.805, 22.409], [10.204, 4.846, 18.278], [1.412, 3.217, 23.503], [6.665, 0.552, 22.399], [3.162, 5.805, 22.408], [4.997, 1.67, 16.145], [2.964, 0.884, 16.017], [3.088, 0.766, 20.321], [10.318, 0.46, 16.541], [6.723, 10.028, 18.614], [5.09, 7.272, 19.69], [4.776, 2.054, 19.78], [6.662, 4.363, 23.929], [7.491, 7.83, 15.386], [3.384, 8.456, 19.878], [8.3, 1.051, 18.414], [3.987, 2.964, 14.66], [10.162, 4.362, 23.931], [1.343, 2.246, 19.865], [3.161, 4.363, 23.931], [10.186, 0.84, 20.248], [6.622, 8.588, 20.163], [4.815, 5.796, 18.025], [3.131, 4.658, 18.506], [1.528, 0.909, 18.336], [10.086, 6.624, 14.25], [1.015, 2.22, 14.492], [4.585, 5.846, 15.074], [8.332, 3.968, 18.435], [2.935, 9.144, 15.291], [3.811, 4.699, 13.665], [2.944, 9.995, 18.686], [4.427, 3.168, 17.86], [4.736, 0.572, 18.305], [10.045, 10.357, 18.419], [6.782, 9.819, 14.624], [1.905, 7.509, 15.061], [1.644, 6.992, 12.443], [6.514, 0.069, 16.567], [8.566, 9.04, 18.672], [8.905, 6.344, 15.864], [2.224, 10.059, 13.749], [2.656, 1.562, 13.369], [9.113, 6.617, 17.944]]}, "structure_after_r2SCAN": {"cell_angstrom": [10.5, 10.5, 29.0], "elements": "O Si O O O O Si O O O Si O O Si O O Si Si Si O O Si O O O Si Si O Si O O O Si O O Si Si O O Si O Si O Si O O O O Si Si O O Si O O Si O O Si O O O O O O O Si O O O Si O O O Hf O O O O O Hf O O Hf O O Hf O O O Hf O O O Hf O O O Hf O Hf O O O O O O O O O O O Hf O O Hf Hf Hf O O Hf O O Hf Hf Hf Hf Hf Hf Hf O O O Hf Hf Hf O O O O O O Hf O O O O Sn O O O O O Sn Sn Sn O O Sn Ce O O O O Sn O Ce O", "tags": "010010001011001101110100101100110100100110001000000100100001011101101111112212221112112212212112212111222112122222112122222121222111111121111212111111111111111111111111", "positions_angstrom": [[7.891, 5.193, 6.208], [9.34, 1.842, 10.247], [6.822, 0.282, 7.937], [1.609, 0.13, 7.888], [1.768, 2.081, 10.119], [0.536, 1.276, 5.766], [8.693, 3.921, 6.872], [8.406, 7.182, 7.909], [3.657, 8.725, 11.681], [0.491, 7.145, 7.801], [8.798, 4.686, 9.981], [7.817, 1.754, 9.745], [2.058, 3.404, 5.258], [9.74, 7.282, 8.848], [9.628, 6.116, 10.005], [7.115, 8.878, 9.717], [4.563, 2.6, 8.146], [2.23, 8.041, 11.301], [1.272, 6.568, 13.939], [7.267, 4.862, 10.47], [5.439, 8.671, 7.641], [9.956, 9.456, 10.983], [3.94, 5.146, 5.119], [1.858, 6.798, 5.528], [2.901, 3.567, 11.957], [4.308, 0.776, 5.818], [5.96, 5.71, 10.981], [6.541, 3.332, 19.527], [6.03, 9.64, 8.791], [7.02, 7.79, 5.735], [6.14, 9.564, 12.037], [4.16, 0.876, 11.846], [7.302, 1.797, 8.204], [9.789, 8.758, 9.523], [4.41, 7.724, 5.373], [0.564, 7.515, 6.205], [7.192, 8.531, 11.277], [9.622, 7.086, 5.577], [4.414, 2.258, 5.069], [2.819, 3.375, 10.36], [9.712, 0.573, 11.215], [1.221, 1.483, 8.69], [6.127, 2.892, 8.244], [3.434, 6.524, 5.855], [5.204, 5.011, 12.198], [3.928, 3.719, 7.192], [5.436, 10.142, 5.46], [4.317, 1.161, 7.409], [8.194, 6.815, 6.329], [3.628, 3.622, 5.603], [8.135, 2.38, 6.92], [2.6, 4.785, 9.548], [0.884, 2.815, 6.187], [3.536, 6.479, 7.465], [10.128, 1.435, 8.892], [1.424, 10.497, 6.266], [8.848, 4.271, 8.432], [2.868, 0.084, 5.53], [5.616, 8.594, 6.024], [9.518, 3.399, 10.755], [0.703, 9.109, 5.947], [6.664, 7.065, 11.574], [10.381, 3.471, 19.734], [4.85, 10.094, 9.762], [10.112, 3.799, 6.098], [4.117, 2.712, 9.667], [3.402, 6.159, 9.099], [1.507, 2.741, 7.703], [4.92, 6.065, 9.752], [8.69, 8.829, 11.868], [4.642, 9.965, 11.365], [2.538, 7.343, 9.853], [6.683, 2.871, 16.288], [7.173, 5.648, 16.253], [10.345, 0.605, 22.221], [8.598, 9.989, 21.934], [1.088, 9.033, 18.894], [6.846, 9.667, 23.746], [8.596, 7.265, 21.742], [8.593, 2.016, 21.735], [1.336, 1.915, 16.227], [3.451, 6.05, 20.059], [1.967, 5.118, 14.125], [5.095, 8.52, 23.323], [10.346, 6.376, 20.037], [3.215, 8.794, 17.052], [1.594, 8.521, 23.327], [1.594, 4.743, 21.937], [3.26, 3.388, 19.883], [5.094, 9.99, 21.932], [8.594, 3.267, 23.321], [6.93, 6.098, 19.948], [8.596, 4.74, 21.935], [5.015, 8.689, 14.89], [8.472, 7.372, 19.581], [3.346, 1.974, 23.69], [3.35, 7.226, 23.699], [1.01, 9.146, 11.301], [6.845, 5.854, 22.226], [6.717, 0.877, 20.082], [8.468, 2.487, 19.637], [5.496, 0.838, 14.255], [5.093, 4.742, 21.935], [6.842, 7.226, 23.694], [6.844, 1.975, 23.688], [10.096, 4.776, 16.192], [1.743, 6.006, 18.134], [5.091, 7.267, 21.739], [1.591, 3.475, 17.718], [5.093, 2.016, 21.735], [10.341, 1.973, 23.694], [1.594, 9.991, 21.934], [3.344, 0.605, 22.22], [1.592, 7.269, 21.744], [5.906, 8.268, 17.777], [5.709, 7.099, 16.052], [8.596, 8.519, 23.325], [6.585, 4.254, 17.603], [3.344, 9.667, 23.747], [1.591, 2.018, 21.737], [5.093, 3.267, 23.32], [10.346, 9.666, 23.75], [10.342, 7.224, 23.703], [1.759, 7.338, 19.653], [10.344, 5.857, 22.228], [10.362, 4.914, 18.113], [1.593, 3.269, 23.323], [6.847, 0.604, 22.219], [3.344, 5.857, 22.227], [5.124, 1.725, 16.02], [3.078, 0.936, 15.879], [3.271, 0.819, 20.15], [10.499, 0.47, 16.388], [6.906, 10.089, 18.442], [5.26, 7.333, 19.524], [4.954, 2.118, 19.618], [6.844, 4.415, 23.748], [7.584, 7.875, 15.232], [3.558, 8.517, 19.706], [8.488, 1.113, 18.242], [4.108, 3.049, 14.633], [10.344, 4.414, 23.751], [1.516, 2.319, 19.702], [3.343, 4.415, 23.75], [10.364, 0.893, 20.08], [6.79, 8.652, 20.001], [4.981, 5.852, 17.873], [3.295, 4.723, 18.333], [1.698, 0.975, 18.191], [10.133, 6.64, 14.084], [1.112, 2.259, 14.362], [4.615, 5.939, 14.97], [8.495, 4.036, 18.278], [3.036, 9.145, 15.157], [3.838, 4.742, 13.61], [3.114, 10.058, 18.519], [4.586, 3.24, 17.713], [4.901, 0.633, 18.14], [10.224, 10.411, 18.264], [6.873, 9.87, 14.467], [1.85, 7.6, 15.03], [1.786, 6.972, 12.412], [6.665, 0.11, 16.414], [8.746, 9.106, 18.522], [8.996, 6.375, 15.699], [2.319, 10.076, 13.648], [2.807, 1.598, 13.31], [9.236, 6.681, 17.76]]}, "run_times": ["melt and quench of 2 cells with the learned potential PET-MAD, 64 runs (168 atoms): 2,030 to 7,468 s each on 4 vCPUs (AMD EPYC, Intel Xeon).", "r²SCAN relaxation, 128 runs (168 atoms): 374 to 7,427 s each on 16 vCPUs (AMD EPYC, Intel Xeon).", "HSE06 single point, 3 runs (168 atoms): 549 to 1,929 s each on 16 vCPUs (AMD EPYC, Intel Xeon)."]}